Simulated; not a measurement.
{"material": "amorphous Al₀.₆Ge₀.₄O₁.₇ on Si", "family": "amorphous insulators on silicon, germanium and other cubic channels", "design": {"channel": "Si", "host": "Al", "guest": "Ge", "share": 0.4, "nitrogen": 0}, "what": "band alignment of amorphous Al₀.₆Ge₀.₄O₁.₇ and Si(001), as the mean of 10 stacks", "method": "A stack is periodic, with two abrupt interfaces on Si(001), and has no native oxide, interlayer, hydrogen or fixed charge. The insulator has just enough extra anions to take the electrons of the faces' cut bonds. The insulator was melted and quenched between the faces by the learned potential PET-MAD, with every mass set to 25 u, under restraints that keep the channel whole, its back bonds free of anions, the anions apart and the film unpolarised. Then r²SCAN relaxed it for up to about eight steps at one k-point, with the channel's inner planes held, and lined up the two sides by the potentials at their atoms. The insulator's edges are medians over 6 cells of the glass alone, which PET-MAD quenched and r²SCAN relaxed. They are from PBE0 with 1/ε∞ of exact exchange, in one snapshot of PET-MAD's zero-point and 300 K vibrations. The channel's edges are HSE06's at r²SCAN's lattice, with the valence edge raised as spin–orbit coupling raises r²SCAN's. The code is our DFT code, but for the channel's lattice and spin–orbit shift and the glass's ε∞, which are VASP's. The optical permittivity is from r²SCAN in VASP.", "check_against_measurements": {"summary": "This method failed its check, against internal photoemission from one group on 12 channels and photoemission from seven groups on silicon. Between channels, a change in the insulator's conduction edge over the channel's valence edge was 0.68 eV off (root mean square), where 0.5 was allowed and predicting no change gives 0.70. A change of insulator was 0.69 eV off for electrons, against 0.64, and 0.87 for holes, against 0.92. Without silica, both were about twice as far off as predicting no change. Against internal photoemission, the conduction edges of insulators other than silica lay 0.5 eV too low on silicon, on average, and 0.5 eV too high on germanium. Barriers for holes were 0.7 eV too high on average, and Al₂O₃'s and HfO₂'s on silicon 0.9 to 2.3 eV too high. Nine of the alloy channels weren't compared, SiGe among them. The channel's gap, which the barrier for electrons subtracts, is unchecked, as are the density, the permittivity and the bonds.", "properties": {}}, "caveats": ["The potential feels no long-range field, and it sets where the ions near the interface end up, and so the interface's dipole. Melting eight pairs again in r²SCAN moved their mean barriers by up to 0.7 eV, and the standard errors leave that out.", "A stack has a gap if r²SCAN gives it over 0.3 eV at its one k-point. The others are averaged in, and the mean is unsound if they are the majority.", "By our own rule, a cell is partly crystallised if its cations' strongest Bragg peak is over half a perfect crystal's. Glassy ones have 0.15 to 0.4 of it, and some lie between.", "The hybrid's gaps of these glasses can miss those of real films by about 2 eV either way. Silica's is 9.9 eV against a measured 8.9 (Afanas'ev and Stesmans, 2000)."], "why_null": "On silicon, melts by this potential put the conduction edges of Al₂O₃, AlN and ZrO₂ 0.9 to 1.7 eV below those from internal photoemission, so such melts' barriers are left null where the cations are mostly Al or mostly Zr.", "against_photoemission": "This very pair wasn't compared. In the check's Al₂O₃ on Si, the insulator's conduction edge over the channel's valence edge is 1.37 eV below the median of 4 series of measurements (whose values span 0.6 eV), and the barrier for holes is 1.87 eV above the median of 6 series of measurements (whose values span 1.0 eV). This design may miss by another amount.", "percent_of_stacks_with_a_gap": 0.0, "channel_gap_ev": 1.117, "values": {"electron_barrier_ev": null, "hole_barrier_ev": null, "insulator_gap_ev": 6.772, "density_g_cm3": 3.265, "optical_permittivity": 2.612}, "standard_errors_of_sampling": {"electron_barrier_ev": null, "hole_barrier_ev": null, "insulator_gap_ev": 0.147, "density_g_cm3": 0.044, "optical_permittivity": 0.017}, "standard_deviation_between_stacks_ev": 0.677, "with_the_glass_edges_from": {"r2scan": {"electron_barrier_ev": null, "hole_barrier_ev": null}, "hse06": {"electron_barrier_ev": null, "hole_barrier_ev": null}, "dielectric_dependent_pbe0_at_rest": {"electron_barrier_ev": null, "hole_barrier_ev": null}}, "partly_crystallised_but_counted_with_the_rest": {"stacks": "0 of 10", "cells_of_the_glass": "0 of 6"}, "definitions": "The barrier for holes is the channel's valence edge less the insulator's, and that for electrons is the insulator's conduction edge less the channel's. By our own rule, the glass's valence edge passes over one filled level for every 20 anions, which in oxides usually puts it 0.2 to 0.7 eV under the highest, and with nitrogen can put it further. Its conduction edge passes over up to as many empty levels that are spread over fewer than ten atoms.", "run_times": ["r²SCAN and HSE06 on the channel's crystal in our DFT code (8 atoms): 26 s on 16 vCPUs (Intel Xeon).", "melt, quench and vibrations of the glass with PET-MAD, 6 runs (116 atoms): 2,377 to 3,209 s each on 4 vCPUs (AMD EPYC).", "r²SCAN relaxation of the glass in our DFT code, 6 runs (116 atoms): 170 to 387 s each on 16 vCPUs (AMD EPYC, Intel Xeon).", "levels of the glass in our DFT code, once with HSE06 and twice with dielectric-dependent PBE0, 6 runs (116 atoms): 204 to 743 s each on 16 vCPUs (AMD EPYC, Intel Xeon).", "melt and quench of the insulator on the channel with PET-MAD, 10 runs (239 atoms): 960 to 1,611 s each on 16 vCPUs (AMD EPYC, Intel Xeon).", "r²SCAN relaxation of the stack in our DFT code, 10 runs (239 atoms): 114 to 438 s each on 16 vCPUs (AMD EPYC, Intel Xeon)."]}